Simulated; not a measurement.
{"formula": "LaAgSb2", "space_group": "P4/nmm", "property": "surface energy and work function", "of": {"face": "(1 0 0)", "termination": "LaAgSb2, with LaAgSb2 at 2.19 Å beneath it as cut"}, "method": {"name": "r²SCAN+rVV10 on a slab", "program": "dft", "known_error": "In our r²SCAN tests, work functions were 0.2 eV too low on average and up to 0.7 (37 faces of 16 crystals), and five elements' mean surface energies within 21% of measurement; compounds' are untested."}, "notes": ["The surface stress is rough: in our test on one face of a metal, it went from 0.8 to 1.9 N/m with the mesh and the thickness.", "The slab is bare and stoichiometric. A learned potential (PET-OMat) chose its cut and starting positions, from which r²SCAN+rVV10 relaxed it. A reconstruction may have been missed, and no other thickness was tried.", "The values leave out spin–orbit coupling."], "structure": {"origin_choice": 2, "cell": {"a": 4.388, "c": 10.976}, "sites": [["La", "2c", 0.25, 0.25, 0.2612], ["Ag", "2a", 0.75, 0.25, 0], ["Sb", "2b", 0.75, 0.25, 0.5], ["Sb", "2c", 0.25, 0.25, 0.832]], "relaxed_in": "r²SCAN+rVV10", "starting_structure": "a calculated one from the Materials Project", "slab": {"atoms": 24, "thickness_A": 13.2, "surface_cell": {"a": 4.39, "b": 10.98, "gamma": 90.0}}}, "values": {"surface_energy_J_per_m2": 1.13, "work_function_eV": 3.92, "tensile_surface_stress_averaged_over_directions_N_per_m": 0.3, "outer_atoms_move_out_from_slab_middle_A": {"La": -0.21, "Ag": -0.39, "Sb": {"least": -0.03, "greatest": 0.29}}}, "ground_state": {"method": "r²SCAN+rVV10", "program": "dft", "energy_above_hull_meV_per_atom": 0, "magnetic_order": "none"}, "notes_on_the_results": {"notes": ["The cut breaks 12.5 La–Sb (3.27 to 3.42 Å), 4.2 Ag–Ag (3.10 Å), 4.2 Ag–Sb (2.87 Å), 4.2 La–Ag (3.61 Å) and 4.2 Sb–Sb (3.10 Å) bonds per nm², for the two new faces together."]}, "run_times": {"this_property": ["The learned potential PET-OMat, first guess at the structure, which DFT may not use (8 atoms): 11 s on 4 vCPUs (AMD EPYC).", "The learned potential PET-OMat, screening and relaxations of candidate slabs, 4 runs (at most 112 atoms): from 18 s (1 face) to 1.7 min (12 faces) on 16 vCPUs, summing to 3.2 min.", "r²SCAN+rVV10 relaxation in a fixed cell, 4 runs (cell with vacuum): from 16 s (8 atoms, 81 k-points, 5 steps) to 58 s (24 atoms, 36 k-points, 6 steps) on 16 vCPUs (AMD EPYC), summing to 2.3 min.", "r²SCAN+rVV10 single point, 7 runs: from 13 s (8 atoms, 1,014 k-points) to 37 s (24 atoms, 52 k-points, cell with vacuum) on 16 vCPUs (AMD EPYC), summing to 2.9 min.", "r²SCAN+rVV10 single point (8 atoms, 169 k-points, cell with vacuum): 20 s on 4 vCPUs (AMD EPYC).", "r²SCAN+rVV10 single point with band energies (16 atoms, 91 k-points, bands at 26 k-points, cell with vacuum): 36 s on 16 vCPUs (AMD EPYC).", "Together these used 2.4 vCPU-hours.", "These runs were for 4 cuts of its faces together."]}}